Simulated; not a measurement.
{"material": "amorphous Zr₀.₇Ta₀.₃O₂.₁₅ on GaN", "family": "amorphous insulators on GaN and silicon carbide", "design": {"channel": "GaN", "host": "Zr", "guest": "Ta", "share": 0.3, "nitrogen": 0}, "what": "one periodic stack of amorphous Zr₀.₇Ta₀.₃O₂.₁₅ and GaN(0001), with two interfaces", "formula": "Ga120Ta10Zr23H18N120O80", "method": "Quenched from the melt with the learned potential PET-MAD, and partly relaxed in r²SCAN with the channel's inner planes held. The barriers use this stack's line-up, HSE06 edges for the channel, and dielectric-dependent PBE0 edges for the vibrating glass. The channel is two mirrored halves, whose backs are capped with hydrogen and face each other across a gap.", "check_against_measurements": {"summary": "Barriers for holes were compared with 18 photoemission values from three groups, mostly of simple oxides on GaN. A change of insulator within one group's values was 0.63 eV off, against 1.03 eV for predicting no change, but among the metal oxides alone it was hardly better than predicting no change. Barriers for electrons failed the same check (1.6 eV off, no better than no change), and oxynitrides, the interface's own dipole and the other properties are unchecked.", "properties": {"barrier for holes": {"bar": "missed, with an error in a change of 0.63 eV, where 0.5 was allowed and predicting no change gives 1.03", "least_change_taken_as_resolved": "0.65 eV"}}, "failed": {"barrier for electrons": "an error in a change of 1.63 eV, against a bar of 0.50 and 1.60 for predicting no change"}}, "known_limit": "Against 12 measured cases on GaN and SiC, ten of this method's conduction edges were within about 0.8 eV, as often high as low. MgO's was about 3 eV too low, and that of an oxide of Al and Ti 1.5 eV too high. So a change in the barrier for electrons between insulators was no better than predicting none.", "caveats": ["By our own rule, a cell is partly crystallised if its cations' strongest Bragg peak is over half a perfect crystal's. Glassy ones have 0.15 to 0.4 of it, and some lie between.", "The hybrid's gaps of these glasses can miss those of real films by about 2 eV either way. Silica's is 9.9 eV against a measured 8.9 (Afanas'ev and Stesmans, 2000), and MgO's barriers on GaN are 2.3 eV for holes and 0.1 for electrons, against a measured 1.2 and 2.8 (Supardan and colleagues, 2019)."], "against_photoemission": "This very pair wasn't compared. In the check's ZrO₂ on GaN, the insulator's conduction edge over the channel's valence edge is 0.32 eV below one group's measured value, and the barrier for holes is 0.75 eV above one group's measured value. This design may miss by another amount.", "quench_ps": 13.8, "partly_crystallised": false, "strongest_bragg_peak_of_the_cations": 0.287, "barriers_ev": {"electrons": 1.391, "holes": 1.073}, "r2scan_gap_at_one_k_point_ev": 2.272, "largest_force_left_ev_angstrom": 0.098, "structure_from_learned_potential": {"lattice_angstrom": [[9.567, 5.524, 0.0], [-9.567, 5.524, 0.0], [0.0, 0.0, 45.095]], "sites_fractional": [["Ga", 0.9991, 0.5019, 0.6207], ["Ga", 0.1658, 0.8393, 0.6195], ["Ga", 0.9988, 0.0071, 0.622], ["Ga", 0.1668, 0.3365, 0.6245], ["Ga", 0.3308, 0.6682, 0.6217], ["Ga", 0.3317, 0.1703, 0.6215], ["Ga", 0.4991, 0.504, 0.623], ["Ga", 0.6643, 0.8328, 0.6233], ["Ga", 0.4999, 0.0035, 0.6242], ["Ga", 0.6622, 0.3337, 0.621], ["Ga", 0.8301, 0.6675, 0.6219], ["Ga", 0.8298, 0.1683, 0.621], ["N", 0.1657, 0.6693, 0.6071], ["N", 0.336, 0.0059, 0.6079], ["N", 0.1665, 0.1715, 0.6078], ["N", 0.3323, 0.5019, 0.6085], ["N", 0.499, 0.8356, 0.6093], ["N", 0.4978, 0.3379, 0.6078], ["N", 0.664, 0.668, 0.608], ["N", 0.8285, 0.9988, 0.6078], ["N", 0.6625, 0.1681, 0.6076], ["N", 0.8311, 0.5011, 0.6078], ["N", 0.9953, 0.8369, 0.6083], ["N", 0.0008, 0.3349, 0.6086], ["Ga", 0.1669, 0.6667, 0.5641], ["Ga", 0.3348, 0.0015, 0.5646], ["Ga", 0.1668, 0.1678, 0.5648], ["Ga", 0.3332, 0.4997, 0.5651], ["Ga", 0.5004, 0.834, 0.5653], ["Ga", 0.4996, 0.3342, 0.5646], ["Ga", 0.6659, 0.6668, 0.5648], ["Ga", 0.8324, 0.9992, 0.5647], ["Ga", 0.6657, 0.1664, 0.5646], ["Ga", 0.8328, 0.5, 0.5644], ["Ga", 0.9988, 0.8339, 0.5646], ["Ga", 0.0008, 0.3333, 0.5649], ["N", 0.0, 0.5, 0.5504], ["N", 0.1667, 0.8333, 0.5504], ["N", 0.0, 0.0, 0.5504], ["N", 0.1667, 0.3333, 0.5504], ["N", 0.3333, 0.6667, 0.5504], ["N", 0.3333, 0.1667, 0.5504], ["N", 0.5, 0.5, 0.5504], ["N", 0.6667, 0.8333, 0.5504], ["N", 0.5, 0.0, 0.5504], ["N", 0.6667, 0.3333, 0.5504], ["N", 0.8333, 0.6667, 0.5504], ["N", 0.8333, 0.1667, 0.5504], ["Ga", 0.0, 0.5, 0.507], ["Ga", 0.1667, 0.8333, 0.507], ["Ga", 0.0, 0.0, 0.507], ["Ga", 0.1667, 0.3333, 0.507], ["Ga", 0.3333, 0.6667, 0.507], ["Ga", 0.3333, 0.1667, 0.507], ["Ga", 0.5, 0.5, 0.507], ["Ga", 0.6667, 0.8333, 0.507], ["Ga", 0.5, 0.0, 0.507], ["Ga", 0.6667, 0.3333, 0.507], ["Ga", 0.8333, 0.6667, 0.507], ["Ga", 0.8333, 0.1667, 0.507], ["N", 0.1667, 0.6667, 0.4928], ["N", 0.3333, 1.0, 0.4928], ["N", 0.1667, 0.1667, 0.4928], ["N", 0.3333, 0.5, 0.4928], ["N", 0.5, 0.8333, 0.4928], ["N", 0.5, 0.3333, 0.4928], ["N", 0.6667, 0.6667, 0.4928], ["N", 0.8333, 1.0, 0.4928], ["N", 0.6667, 0.1667, 0.4928], ["N", 0.8333, 0.5, 0.4928], ["N", 0.0, 0.8333, 0.4928], ["N", 1.0, 0.3333, 0.4928], ["Ga", 0.1667, 0.6667, 0.4494], ["Ga", 0.3333, 1.0, 0.4494], ["Ga", 0.1667, 0.1667, 0.4494], ["Ga", 0.3333, 0.5, 0.4494], ["Ga", 0.5, 0.8333, 0.4494], ["Ga", 0.5, 0.3333, 0.4494], ["Ga", 0.6667, 0.6667, 0.4494], ["Ga", 0.8333, 1.0, 0.4494], ["Ga", 0.6667, 0.1667, 0.4494], ["Ga", 0.8333, 0.5, 0.4494], ["Ga", 0.0, 0.8333, 0.4494], ["Ga", 1.0, 0.3333, 0.4494], ["N", 0.0, 0.5, 0.4352], ["N", 0.1667, 0.8333, 0.4352], ["N", 0.0, 0.0, 0.4352], ["N", 0.1667, 0.3333, 0.4352], ["N", 0.3333, 0.6667, 0.4352], ["N", 0.3333, 0.1667, 0.4352], ["N", 0.5, 0.5, 0.4352], ["N", 0.6667, 0.8333, 0.4352], ["N", 0.5, 0.0, 0.4352], ["N", 0.6667, 0.3333, 0.4352], ["N", 0.8333, 0.6667, 0.4352], ["N", 0.8333, 0.1667, 0.4352], ["Ga", 0.0, 0.5, 0.3918], ["Ga", 0.1667, 0.8333, 0.3918], ["Ga", 0.0, 0.0, 0.3918], ["Ga", 0.1667, 0.3333, 0.3918], ["Ga", 0.3333, 0.6667, 0.3918], ["Ga", 0.3333, 0.1667, 0.3918], ["Ga", 0.5, 0.5, 0.3918], ["Ga", 0.6667, 0.8333, 0.3918], ["Ga", 0.5, 0.0, 0.3918], ["Ga", 0.6667, 0.3333, 0.3918], ["Ga", 0.8333, 0.6667, 0.3918], ["Ga", 0.8333, 0.1667, 0.3918], ["N", 0.1667, 0.6667, 0.3776], ["N", 0.3333, 1.0, 0.3776], ["N", 0.1667, 0.1667, 0.3776], ["N", 0.3333, 0.5, 0.3776], ["N", 0.5, 0.8333, 0.3776], ["N", 0.5, 0.3333, 0.3776], ["N", 0.6667, 0.6667, 0.3776], ["N", 0.8333, 1.0, 0.3776], ["N", 0.6667, 0.1667, 0.3776], ["N", 0.8333, 0.5, 0.3776], ["N", 0.0, 0.8333, 0.3776], ["N", 1.0, 0.3333, 0.3776], ["H", 0.3333, 1.0, 0.355], ["H", 0.1667, 0.1667, 0.355], ["H", 0.3333, 0.5, 0.355], ["H", 0.5, 0.8333, 0.355], ["H", 0.6667, 0.6667, 0.355], ["H", 0.6667, 0.1667, 0.355], ["H", 0.8333, 0.5, 0.355], ["H", 0.0, 0.8333, 0.355], ["H", 1.0, 0.3333, 0.355], ["Ga", 0.0038, 0.5029, 0.0015], ["Ga", 0.174, 0.8419, 0.0003], ["Ga", 0.9979, 0.0012, 0.9976], ["Ga", 0.1676, 0.3342, 0.9979], ["Ga", 0.3323, 0.6652, 0.0025], ["Ga", 0.3381, 0.1753, 0.0012], ["Ga", 0.5022, 0.5024, 0.9996], ["Ga", 0.6684, 0.8348, 0.0006], ["Ga", 0.5047, 0.9999, 0.9994], ["Ga", 0.6753, 0.3395, 0.9985], ["Ga", 0.8382, 0.6699, 0.002], ["Ga", 0.8352, 0.1678, 0.9972], ["N", 0.1687, 0.6721, 0.015], ["N", 0.3434, 0.0092, 0.0146], ["N", 0.1646, 0.1669, 0.0135], ["N", 0.333, 0.4977, 0.0144], ["N", 0.5005, 0.8321, 0.0147], ["N", 0.509, 0.3393, 0.0138], ["N", 0.6687, 0.6678, 0.0143], ["N", 0.8334, 0.0028, 0.0136], ["N", 0.6708, 0.1702, 0.0127], ["N", 0.8374, 0.503, 0.0149], ["N", 0.0041, 0.8393, 0.0139], ["N", 0.001, 0.3331, 0.0133], ["Ga", 0.1668, 0.6676, 0.058], ["Ga", 0.3354, 0.0015, 0.0575], ["Ga", 0.1656, 0.1665, 0.0569], ["Ga", 0.3329, 0.4985, 0.0575], ["Ga", 0.5005, 0.8335, 0.0578], ["Ga", 0.5019, 0.3343, 0.0572], ["Ga", 0.6664, 0.6666, 0.0576], ["Ga", 0.8339, 0.0011, 0.0569], ["Ga", 0.6676, 0.1674, 0.0566], ["Ga", 0.8334, 0.4999, 0.0579], ["Ga", 0.0011, 0.8351, 0.0573], ["Ga", 1.0, 0.3325, 0.0569], ["N", 0.0, 0.5, 0.0718], ["N", 0.1667, 0.8333, 0.0718], ["N", 0.0, 0.0, 0.0718], ["N", 0.1667, 0.3333, 0.0718], ["N", 0.3333, 0.6667, 0.0718], ["N", 0.3333, 0.1667, 0.0718], ["N", 0.5, 0.5, 0.0718], ["N", 0.6667, 0.8333, 0.0718], ["N", 0.5, 0.0, 0.0718], ["N", 0.6667, 0.3333, 0.0718], ["N", 0.8333, 0.6667, 0.0718], ["N", 0.8333, 0.1667, 0.0718], ["Ga", 0.0, 0.5, 0.1152], ["Ga", 0.1667, 0.8333, 0.1152], ["Ga", 0.0, 0.0, 0.1152], ["Ga", 0.1667, 0.3333, 0.1152], ["Ga", 0.3333, 0.6667, 0.1152], ["Ga", 0.3333, 0.1667, 0.1152], ["Ga", 0.5, 0.5, 0.1152], ["Ga", 0.6667, 0.8333, 0.1152], ["Ga", 0.5, 0.0, 0.1152], ["Ga", 0.6667, 0.3333, 0.1152], ["Ga", 0.8333, 0.6667, 0.1152], ["Ga", 0.8333, 0.1667, 0.1152], ["N", 0.1667, 0.6667, 0.1294], ["N", 0.3333, 1.0, 0.1294], ["N", 0.1667, 0.1667, 0.1294], ["N", 0.3333, 0.5, 0.1294], ["N", 0.5, 0.8333, 0.1294], ["N", 0.5, 0.3333, 0.1294], ["N", 0.6667, 0.6667, 0.1294], ["N", 0.8333, 1.0, 0.1294], ["N", 0.6667, 0.1667, 0.1294], ["N", 0.8333, 0.5, 0.1294], ["N", 0.0, 0.8333, 0.1294], ["N", 1.0, 0.3333, 0.1294], ["Ga", 0.1667, 0.6667, 0.1728], ["Ga", 0.3333, 1.0, 0.1728], ["Ga", 0.1667, 0.1667, 0.1728], ["Ga", 0.3333, 0.5, 0.1728], ["Ga", 0.5, 0.8333, 0.1728], ["Ga", 0.5, 0.3333, 0.1728], ["Ga", 0.6667, 0.6667, 0.1728], ["Ga", 0.8333, 1.0, 0.1728], ["Ga", 0.6667, 0.1667, 0.1728], ["Ga", 0.8333, 0.5, 0.1728], ["Ga", 0.0, 0.8333, 0.1728], ["Ga", 1.0, 0.3333, 0.1728], ["N", 0.0, 0.5, 0.187], ["N", 0.1667, 0.8333, 0.187], ["N", 0.0, 0.0, 0.187], ["N", 0.1667, 0.3333, 0.187], ["N", 0.3333, 0.6667, 0.187], ["N", 0.3333, 0.1667, 0.187], ["N", 0.5, 0.5, 0.187], ["N", 0.6667, 0.8333, 0.187], ["N", 0.5, 0.0, 0.187], ["N", 0.6667, 0.3333, 0.187], ["N", 0.8333, 0.6667, 0.187], ["N", 0.8333, 0.1667, 0.187], ["Ga", 0.0, 0.5, 0.2304], ["Ga", 0.1667, 0.8333, 0.2304], ["Ga", 0.0, 0.0, 0.2304], ["Ga", 0.1667, 0.3333, 0.2304], ["Ga", 0.3333, 0.6667, 0.2304], ["Ga", 0.3333, 0.1667, 0.2304], ["Ga", 0.5, 0.5, 0.2304], ["Ga", 0.6667, 0.8333, 0.2304], ["Ga", 0.5, 0.0, 0.2304], ["Ga", 0.6667, 0.3333, 0.2304], ["Ga", 0.8333, 0.6667, 0.2304], ["Ga", 0.8333, 0.1667, 0.2304], ["N", 0.1667, 0.6667, 0.2446], ["N", 0.3333, 1.0, 0.2446], ["N", 0.1667, 0.1667, 0.2446], ["N", 0.3333, 0.5, 0.2446], ["N", 0.5, 0.8333, 0.2446], ["N", 0.5, 0.3333, 0.2446], ["N", 0.6667, 0.6667, 0.2446], ["N", 0.8333, 1.0, 0.2446], ["N", 0.6667, 0.1667, 0.2446], ["N", 0.8333, 0.5, 0.2446], ["N", 0.0, 0.8333, 0.2446], ["N", 1.0, 0.3333, 0.2446], ["H", 0.3333, 1.0, 0.2672], ["H", 0.1667, 0.1667, 0.2672], ["H", 0.3333, 0.5, 0.2672], ["H", 0.5, 0.8333, 0.2672], ["H", 0.6667, 0.6667, 0.2672], ["H", 0.6667, 0.1667, 0.2672], ["H", 0.8333, 0.5, 0.2672], ["H", 0.0, 0.8333, 0.2672], ["H", 1.0, 0.3333, 0.2672], ["O", 0.5261, 0.6431, 0.7173], ["O", 0.4344, 0.8564, 0.7612], ["O", 0.216, 0.2792, 0.8082], ["O", 0.3134, 0.4991, 0.9122], ["O", 0.0144, 0.5183, 0.9606], ["O", 0.6132, 0.5333, 0.8529], ["Zr", 0.9943, 0.1742, 0.8083], ["O", 0.8631, 0.865, 0.7006], ["O", 0.798, 0.6423, 0.6628], ["O", 0.9693, 0.6908, 0.8039], ["O", 0.3321, 0.2122, 0.9612], ["O", 0.045, 0.5577, 0.8575], ["Zr", 0.7981, 0.7984, 0.9297], ["O", 0.0078, 0.0599, 0.6612], ["O", 0.3136, 0.8389, 0.7123], ["Ta", 0.5883, 0.6249, 0.7597], ["Zr", 0.992, 0.8352, 0.7334], ["O", 0.981, 0.1684, 0.7146], ["Ta", 0.1713, 0.5488, 0.9313], ["Zr", 0.6649, 0.3385, 0.7905], ["O", 0.3084, 0.6506, 0.6632], ["O", 0.7628, 0.6965, 0.7372], ["O", 0.0131, 0.0158, 0.8285], ["Zr", 0.6616, 0.1566, 0.9283], ["O", 0.8357, 0.1521, 0.8386], ["Ta", 0.4887, 0.3214, 0.6893], ["O", 0.1922, 0.3575, 0.6659], ["O", 0.662, 0.815, 0.9595], ["Zr", 0.1454, 0.1658, 0.6935], ["O", 0.6722, 0.8194, 0.6655], ["O", 0.0371, 0.614, 0.914], ["O", 0.7729, 0.4074, 0.831], ["O", 0.5687, 0.1598, 0.8651], ["Zr", 0.1481, 0.755, 0.8782], ["O", 0.8079, 0.1531, 0.6606], ["Zr", 0.619, 0.9729, 0.7825], ["O", 0.1624, 0.342, 0.9561], ["O", 0.9065, 0.9662, 0.9022], ["Zr", 0.4946, 0.8034, 0.9332], ["O", 0.9938, 0.9205, 0.773], ["O", 0.9809, 0.6606, 0.7079], ["O", 0.9956, 0.5183, 0.6617], ["Zr", 0.3336, 0.5195, 0.692], ["O", 0.189, 0.1714, 0.9152], ["Ta", 0.3559, 0.3687, 0.9308], ["O", 0.1687, 0.8425, 0.6595], ["Zr", 0.0894, 0.0345, 0.8738], ["O", 0.8328, 0.0778, 0.7784], ["Zr", 0.9812, 0.5232, 0.8134], ["O", 0.6252, 0.8278, 0.8522], ["Zr", 0.6236, 0.3707, 0.87], ["O", 0.0623, 0.3148, 0.7712], ["O", 0.1409, 0.9126, 0.9024], ["O", 0.5008, 0.5174, 0.6654], ["Zr", 0.9676, 0.3223, 0.8685], ["O", 0.805, 0.6371, 0.9079], ["O", 0.2189, 0.5783, 0.721], ["Ta", 0.2536, 0.4585, 0.8015], ["O", 0.5996, 0.7231, 0.9081], ["O", 0.809, 0.165, 0.8957], ["Zr", 0.9884, 0.1632, 0.9268], ["O", 0.7203, 0.3581, 0.9573], ["O", 0.3871, 0.5299, 0.7701], ["O", 0.6203, 0.4867, 0.7769], ["O", 0.49, 0.1873, 0.7137], ["O", 0.2132, 0.8907, 0.9617], ["Zr", 0.8297, 0.4719, 0.6894], ["Zr", 0.817, 0.0268, 0.6884], ["O", 0.2916, 0.7178, 0.9086], ["O", 0.5412, 0.9834, 0.9595], ["O", 0.342, 0.3425, 0.7098], ["O", 0.139, 0.0091, 0.7154], ["O", 0.8743, 0.403, 0.7778], ["O", 0.3211, 0.6564, 0.9612], ["O", 0.4978, 0.229, 0.815], ["Ta", 0.062, 0.8853, 0.8086], ["O", 0.9656, 0.9949, 0.9568], ["Ta", 0.8555, 0.5302, 0.933], ["O", 0.184, 0.5986, 0.788], ["Ta", 0.7001, 0.6876, 0.6924], ["O", 0.0396, 0.3767, 0.9115], ["O", 0.0582, 0.3788, 0.8251], ["Zr", 0.1601, 0.6998, 0.6839], ["O", 0.0521, 0.8399, 0.8521], ["O", 0.3597, 0.5542, 0.8348], ["O", 0.4817, 0.4911, 0.959], ["O", 0.5021, 0.0015, 0.665], ["Ta", 0.3977, 0.0578, 0.8381], ["Zr", 0.5213, 0.634, 0.8656], ["O", 0.2552, 0.9667, 0.8062], ["O", 0.3302, 0.8798, 0.8582], ["Zr", 0.276, 0.0425, 0.9335], ["Zr", 0.4997, 0.0111, 0.707], ["O", 0.3377, 0.1989, 0.6626], ["O", 0.6446, 0.3382, 0.6622], ["O", 0.8371, 0.3415, 0.716], ["O", 0.6526, 0.4856, 0.7063], ["O", 0.5488, 0.9984, 0.8207], ["O", 0.2936, 0.1179, 0.8596], ["O", 0.0602, 0.2115, 0.8727], ["O", 0.4785, 0.3761, 0.9009], ["O", 0.4734, 0.1297, 0.9223], ["Zr", 0.6576, 0.0185, 0.8614], ["Zr", 0.8811, 0.249, 0.7497], ["O", 0.6534, 0.1655, 0.7674], ["O", 0.6782, 0.016, 0.7201], ["O", 0.5757, 0.9606, 0.9043], ["O", 0.759, 0.3802, 0.902], ["O", 0.8374, 0.1669, 0.9551], ["Ta", 0.253, 0.7149, 0.7525], ["O", 0.8446, 0.6667, 0.9606], ["O", 0.6333, 0.7828, 0.7809], ["O", 0.1319, 0.7799, 0.7551]]}, "structure_after_r2scan": {"lattice_angstrom": [[9.567, 5.524, 0.0], [-9.567, 5.524, 0.0], [0.0, 0.0, 45.095]], "sites_fractional": [["Ga", 0.9985, 0.5015, 0.6211], ["Ga", 0.166, 0.8388, 0.6199], ["Ga", 0.9982, 0.0062, 0.6222], ["Ga", 0.1665, 0.336, 0.6245], ["Ga", 0.3307, 0.6674, 0.622], ["Ga", 0.3314, 0.1696, 0.6215], ["Ga", 0.4988, 0.5032, 0.6232], ["Ga", 0.6643, 0.8319, 0.6235], ["Ga", 0.4995, 0.0026, 0.6241], ["Ga", 0.6622, 0.3331, 0.6213], ["Ga", 0.8301, 0.6668, 0.6226], ["Ga", 0.8295, 0.1675, 0.6212], ["N", 0.1656, 0.6687, 0.6074], ["N", 0.3356, 0.0052, 0.6079], ["N", 0.166, 0.171, 0.6079], ["N", 0.3322, 0.5014, 0.6086], ["N", 0.499, 0.8348, 0.6094], ["N", 0.4979, 0.3375, 0.6079], ["N", 0.6644, 0.6674, 0.6083], ["N", 0.8283, 0.9982, 0.6078], ["N", 0.6624, 0.1677, 0.6076], ["N", 0.8309, 0.5009, 0.608], ["N", 0.9953, 0.8361, 0.6086], ["N", 0.0006, 0.3348, 0.6088], ["Ga", 0.1668, 0.6667, 0.5643], ["Ga", 0.3348, 0.0014, 0.5647], ["Ga", 0.1667, 0.1677, 0.5648], ["Ga", 0.3331, 0.4997, 0.5651], ["Ga", 0.5003, 0.8339, 0.5654], ["Ga", 0.4997, 0.3343, 0.5647], ["Ga", 0.6661, 0.6668, 0.565], ["Ga", 0.8323, 0.9991, 0.5648], ["Ga", 0.6656, 0.1664, 0.5647], ["Ga", 0.8329, 0.5002, 0.5646], ["Ga", 0.9987, 0.8337, 0.5649], ["Ga", 0.0008, 0.3334, 0.5651], ["N", 0.0, 0.5, 0.5504], ["N", 0.1667, 0.8333, 0.5504], ["N", 0.0, 0.0, 0.5504], ["N", 0.1667, 0.3333, 0.5504], ["N", 0.3333, 0.6667, 0.5504], ["N", 0.3333, 0.1667, 0.5504], ["N", 0.5, 0.5, 0.5504], ["N", 0.6667, 0.8333, 0.5504], ["N", 0.5, 0.0, 0.5504], ["N", 0.6667, 0.3333, 0.5504], ["N", 0.8333, 0.6667, 0.5504], ["N", 0.8333, 0.1667, 0.5504], ["Ga", 0.0, 0.5, 0.507], ["Ga", 0.1667, 0.8333, 0.507], ["Ga", 0.0, 0.0, 0.507], ["Ga", 0.1667, 0.3333, 0.507], ["Ga", 0.3333, 0.6667, 0.507], ["Ga", 0.3333, 0.1667, 0.507], ["Ga", 0.5, 0.5, 0.507], ["Ga", 0.6667, 0.8333, 0.507], ["Ga", 0.5, 0.0, 0.507], ["Ga", 0.6667, 0.3333, 0.507], ["Ga", 0.8333, 0.6667, 0.507], ["Ga", 0.8333, 0.1667, 0.507], ["N", 0.1667, 0.6667, 0.4928], ["N", 0.3333, 1.0, 0.4928], ["N", 0.1667, 0.1667, 0.4928], ["N", 0.3333, 0.5, 0.4928], ["N", 0.5, 0.8333, 0.4928], ["N", 0.5, 0.3333, 0.4928], ["N", 0.6667, 0.6667, 0.4928], ["N", 0.8333, 1.0, 0.4928], ["N", 0.6667, 0.1667, 0.4928], ["N", 0.8333, 0.5, 0.4928], ["N", 0.0, 0.8333, 0.4928], ["N", 1.0, 0.3333, 0.4928], ["Ga", 0.1667, 0.6667, 0.4494], ["Ga", 0.3333, 1.0, 0.4494], ["Ga", 0.1667, 0.1667, 0.4494], ["Ga", 0.3333, 0.5, 0.4494], ["Ga", 0.5, 0.8333, 0.4494], ["Ga", 0.5, 0.3333, 0.4494], ["Ga", 0.6667, 0.6667, 0.4494], ["Ga", 0.8333, 1.0, 0.4494], ["Ga", 0.6667, 0.1667, 0.4494], ["Ga", 0.8333, 0.5, 0.4494], ["Ga", 0.0, 0.8333, 0.4494], ["Ga", 1.0, 0.3333, 0.4494], ["N", 0.0, 0.5, 0.4352], ["N", 0.1667, 0.8333, 0.4352], ["N", 0.0, 0.0, 0.4352], ["N", 0.1667, 0.3333, 0.4352], ["N", 0.3333, 0.6667, 0.4352], ["N", 0.3333, 0.1667, 0.4352], ["N", 0.5, 0.5, 0.4352], ["N", 0.6667, 0.8333, 0.4352], ["N", 0.5, 0.0, 0.4352], ["N", 0.6667, 0.3333, 0.4352], ["N", 0.8333, 0.6667, 0.4352], ["N", 0.8333, 0.1667, 0.4352], ["Ga", 0.0, 0.5, 0.3918], ["Ga", 0.1667, 0.8333, 0.3918], ["Ga", 0.0, 0.0, 0.3918], ["Ga", 0.1667, 0.3333, 0.3918], ["Ga", 0.3333, 0.6667, 0.3918], ["Ga", 0.3333, 0.1667, 0.3918], ["Ga", 0.5, 0.5, 0.3918], ["Ga", 0.6667, 0.8333, 0.3918], ["Ga", 0.5, 0.0, 0.3918], ["Ga", 0.6667, 0.3333, 0.3918], ["Ga", 0.8333, 0.6667, 0.3918], ["Ga", 0.8333, 0.1667, 0.3918], ["N", 0.1667, 0.6667, 0.3776], ["N", 0.3333, 1.0, 0.3776], ["N", 0.1667, 0.1667, 0.3776], ["N", 0.3333, 0.5, 0.3776], ["N", 0.5, 0.8333, 0.3776], ["N", 0.5, 0.3333, 0.3776], ["N", 0.6667, 0.6667, 0.3776], ["N", 0.8333, 1.0, 0.3776], ["N", 0.6667, 0.1667, 0.3776], ["N", 0.8333, 0.5, 0.3776], ["N", 0.0, 0.8333, 0.3776], ["N", 1.0, 0.3333, 0.3776], ["H", 0.3333, 1.0, 0.355], ["H", 0.1667, 0.1667, 0.355], ["H", 0.3333, 0.5, 0.355], ["H", 0.5, 0.8333, 0.355], ["H", 0.6667, 0.6667, 0.355], ["H", 0.6667, 0.1667, 0.355], ["H", 0.8333, 0.5, 0.355], ["H", 0.0, 0.8333, 0.355], ["H", 1.0, 0.3333, 0.355], ["Ga", 0.0028, 0.4979, 0.0011], ["Ga", 0.1723, 0.8368, 0.0005], ["Ga", 0.9973, 0.9975, 0.998], ["Ga", 0.1678, 0.3317, 0.9978], ["Ga", 0.331, 0.6604, 0.0023], ["Ga", 0.3368, 0.1704, 0.0012], ["Ga", 0.5009, 0.4976, 0.9995], ["Ga", 0.6685, 0.8305, 0.0006], ["Ga", 0.504, 0.9946, 0.9993], ["Ga", 0.6738, 0.3342, 0.9986], ["Ga", 0.8371, 0.6645, 0.0013], ["Ga", 0.8339, 0.1637, 0.9969], ["N", 0.1676, 0.6673, 0.0147], ["N", 0.3419, 0.0045, 0.0143], ["N", 0.1645, 0.1644, 0.0134], ["N", 0.333, 0.4942, 0.0145], ["N", 0.4998, 0.8271, 0.0147], ["N", 0.5076, 0.3348, 0.0138], ["N", 0.6683, 0.663, 0.0141], ["N", 0.8327, 0.9993, 0.0137], ["N", 0.6698, 0.1656, 0.0128], ["N", 0.8369, 0.4985, 0.0147], ["N", 0.0025, 0.8346, 0.0137], ["N", 0.0005, 0.3288, 0.0132], ["Ga", 0.1665, 0.667, 0.0578], ["Ga", 0.3352, 0.001, 0.0574], ["Ga", 0.1655, 0.1664, 0.0569], ["Ga", 0.3329, 0.4983, 0.0575], ["Ga", 0.5002, 0.8329, 0.0577], ["Ga", 0.5018, 0.3339, 0.0572], ["Ga", 0.6665, 0.6659, 0.0574], ["Ga", 0.8336, 0.0007, 0.057], ["Ga", 0.6675, 0.1668, 0.0566], ["Ga", 0.8334, 0.4995, 0.0577], ["Ga", 0.0005, 0.8343, 0.0572], ["Ga", 0.9999, 0.3318, 0.0568], ["N", 0.0, 0.5, 0.0718], ["N", 0.1667, 0.8333, 0.0718], ["N", 0.0, 0.0, 0.0718], ["N", 0.1667, 0.3333, 0.0718], ["N", 0.3333, 0.6667, 0.0718], ["N", 0.3333, 0.1667, 0.0718], ["N", 0.5, 0.5, 0.0718], ["N", 0.6667, 0.8333, 0.0718], ["N", 0.5, 0.0, 0.0718], ["N", 0.6667, 0.3333, 0.0718], ["N", 0.8333, 0.6667, 0.0718], ["N", 0.8333, 0.1667, 0.0718], ["Ga", 0.0, 0.5, 0.1152], ["Ga", 0.1667, 0.8333, 0.1152], ["Ga", 0.0, 0.0, 0.1152], ["Ga", 0.1667, 0.3333, 0.1152], ["Ga", 0.3333, 0.6667, 0.1152], ["Ga", 0.3333, 0.1667, 0.1152], ["Ga", 0.5, 0.5, 0.1152], ["Ga", 0.6667, 0.8333, 0.1152], ["Ga", 0.5, 0.0, 0.1152], ["Ga", 0.6667, 0.3333, 0.1152], ["Ga", 0.8333, 0.6667, 0.1152], ["Ga", 0.8333, 0.1667, 0.1152], ["N", 0.1667, 0.6667, 0.1294], ["N", 0.3333, 1.0, 0.1294], ["N", 0.1667, 0.1667, 0.1294], ["N", 0.3333, 0.5, 0.1294], ["N", 0.5, 0.8333, 0.1294], ["N", 0.5, 0.3333, 0.1294], ["N", 0.6667, 0.6667, 0.1294], ["N", 0.8333, 1.0, 0.1294], ["N", 0.6667, 0.1667, 0.1294], ["N", 0.8333, 0.5, 0.1294], ["N", 0.0, 0.8333, 0.1294], ["N", 1.0, 0.3333, 0.1294], ["Ga", 0.1667, 0.6667, 0.1728], ["Ga", 0.3333, 1.0, 0.1728], ["Ga", 0.1667, 0.1667, 0.1728], ["Ga", 0.3333, 0.5, 0.1728], ["Ga", 0.5, 0.8333, 0.1728], ["Ga", 0.5, 0.3333, 0.1728], ["Ga", 0.6667, 0.6667, 0.1728], ["Ga", 0.8333, 1.0, 0.1728], ["Ga", 0.6667, 0.1667, 0.1728], ["Ga", 0.8333, 0.5, 0.1728], ["Ga", 0.0, 0.8333, 0.1728], ["Ga", 1.0, 0.3333, 0.1728], ["N", 0.0, 0.5, 0.187], ["N", 0.1667, 0.8333, 0.187], ["N", 0.0, 0.0, 0.187], ["N", 0.1667, 0.3333, 0.187], ["N", 0.3333, 0.6667, 0.187], ["N", 0.3333, 0.1667, 0.187], ["N", 0.5, 0.5, 0.187], ["N", 0.6667, 0.8333, 0.187], ["N", 0.5, 0.0, 0.187], ["N", 0.6667, 0.3333, 0.187], ["N", 0.8333, 0.6667, 0.187], ["N", 0.8333, 0.1667, 0.187], ["Ga", 0.0, 0.5, 0.2304], ["Ga", 0.1667, 0.8333, 0.2304], ["Ga", 0.0, 0.0, 0.2304], ["Ga", 0.1667, 0.3333, 0.2304], ["Ga", 0.3333, 0.6667, 0.2304], ["Ga", 0.3333, 0.1667, 0.2304], ["Ga", 0.5, 0.5, 0.2304], ["Ga", 0.6667, 0.8333, 0.2304], ["Ga", 0.5, 0.0, 0.2304], ["Ga", 0.6667, 0.3333, 0.2304], ["Ga", 0.8333, 0.6667, 0.2304], ["Ga", 0.8333, 0.1667, 0.2304], ["N", 0.1667, 0.6667, 0.2446], ["N", 0.3333, 1.0, 0.2446], ["N", 0.1667, 0.1667, 0.2446], ["N", 0.3333, 0.5, 0.2446], ["N", 0.5, 0.8333, 0.2446], ["N", 0.5, 0.3333, 0.2446], ["N", 0.6667, 0.6667, 0.2446], ["N", 0.8333, 1.0, 0.2446], ["N", 0.6667, 0.1667, 0.2446], ["N", 0.8333, 0.5, 0.2446], ["N", 0.0, 0.8333, 0.2446], ["N", 1.0, 0.3333, 0.2446], ["H", 0.3333, 1.0, 0.2672], ["H", 0.1667, 0.1667, 0.2672], ["H", 0.3333, 0.5, 0.2672], ["H", 0.5, 0.8333, 0.2672], ["H", 0.6667, 0.6667, 0.2672], ["H", 0.6667, 0.1667, 0.2672], ["H", 0.8333, 0.5, 0.2672], ["H", 0.0, 0.8333, 0.2672], ["H", 1.0, 0.3333, 0.2672], ["O", 0.5254, 0.6362, 0.7178], ["O", 0.4289, 0.8368, 0.7633], ["O", 0.2098, 0.2582, 0.8061], ["O", 0.3187, 0.4847, 0.9095], ["O", 0.0116, 0.5004, 0.9601], ["O", 0.5997, 0.5152, 0.8544], ["Zr", 0.9897, 0.1488, 0.8074], ["O", 0.8581, 0.8649, 0.7027], ["O", 0.8002, 0.6433, 0.6636], ["O", 0.9667, 0.6767, 0.8033], ["O", 0.3259, 0.1969, 0.961], ["O", 0.0533, 0.5455, 0.8567], ["Zr", 0.7911, 0.7769, 0.9288], ["O", 0.004, 0.0536, 0.6616], ["O", 0.3093, 0.8371, 0.7139], ["Ta", 0.5859, 0.6121, 0.7606], ["Zr", 0.9909, 0.833, 0.7344], ["O", 0.978, 0.1645, 0.7142], ["Ta", 0.1673, 0.5269, 0.931], ["Zr", 0.6598, 0.3238, 0.7926], ["O", 0.3091, 0.6496, 0.6635], ["O", 0.7625, 0.6884, 0.7376], ["O", 0.0151, 0.994, 0.828], ["Zr", 0.6565, 0.1426, 0.9266], ["O", 0.8308, 0.1209, 0.8379], ["Ta", 0.4876, 0.3202, 0.689], ["O", 0.1909, 0.3553, 0.6659], ["O", 0.6634, 0.8042, 0.9599], ["Zr", 0.1425, 0.1622, 0.6936], ["O", 0.6719, 0.8171, 0.6657], ["O", 0.0333, 0.5919, 0.9133], ["O", 0.7779, 0.3981, 0.8325], ["O", 0.5738, 0.1366, 0.8684], ["Zr", 0.1487, 0.7364, 0.8792], ["O", 0.806, 0.1509, 0.6607], ["Zr", 0.614, 0.9602, 0.7836], ["O", 0.166, 0.3415, 0.9557], ["O", 0.9043, 0.9484, 0.9019], ["Zr", 0.4946, 0.7897, 0.9347], ["O", 0.9997, 0.9221, 0.7738], ["O", 0.9862, 0.6591, 0.7096], ["O", 0.9944, 0.5189, 0.6621], ["Zr", 0.3321, 0.5162, 0.6923], ["O", 0.182, 0.1583, 0.915], ["Ta", 0.3552, 0.3531, 0.9305], ["O", 0.1701, 0.8413, 0.6598], ["Zr", 0.0862, 0.0149, 0.8732], ["O", 0.8263, 0.066, 0.7774], ["Zr", 0.9808, 0.5104, 0.814], ["O", 0.5946, 0.794, 0.8546], ["Zr", 0.6188, 0.3529, 0.8674], ["O", 0.0585, 0.3014, 0.7702], ["O", 0.1302, 0.8893, 0.9029], ["O", 0.4998, 0.5138, 0.6655], ["Zr", 0.9678, 0.2981, 0.8672], ["O", 0.8014, 0.6183, 0.9071], ["O", 0.2186, 0.5763, 0.7209], ["Ta", 0.244, 0.4369, 0.8001], ["O", 0.5962, 0.7035, 0.9095], ["O", 0.8133, 0.1446, 0.8954], ["Zr", 0.9797, 0.1419, 0.9272], ["O", 0.7161, 0.3471, 0.9576], ["O", 0.3852, 0.5139, 0.7698], ["O", 0.6186, 0.4737, 0.7778], ["O", 0.4884, 0.1863, 0.7134], ["O", 0.2076, 0.875, 0.9615], ["Zr", 0.8302, 0.4711, 0.6907], ["Zr", 0.813, 0.0235, 0.6886], ["O", 0.2888, 0.6964, 0.9084], ["O", 0.5405, 0.9706, 0.9601], ["O", 0.3395, 0.3388, 0.7096], ["O", 0.1355, 0.0052, 0.7155], ["O", 0.8647, 0.3864, 0.7789], ["O", 0.3191, 0.6421, 0.961], ["O", 0.5126, 0.2387, 0.8245], ["Ta", 0.073, 0.8717, 0.8072], ["O", 0.9679, 0.9895, 0.9572], ["Ta", 0.85, 0.5109, 0.9322], ["O", 0.1777, 0.5841, 0.7871], ["Ta", 0.6997, 0.6857, 0.6932], ["O", 0.0433, 0.3575, 0.9099], ["O", 0.0474, 0.3556, 0.8233], ["Zr", 0.1617, 0.6986, 0.6841], ["O", 0.0652, 0.8265, 0.8505], ["O", 0.3428, 0.5251, 0.8345], ["O", 0.4785, 0.4778, 0.9589], ["O", 0.4982, 0.9982, 0.6649], ["Ta", 0.3995, 0.0419, 0.8416], ["Zr", 0.494, 0.5999, 0.8687], ["O", 0.2704, 0.9647, 0.8075], ["O", 0.3378, 0.8698, 0.8615], ["Zr", 0.2668, 0.0256, 0.9334], ["Zr", 0.4955, 0.0095, 0.7068], ["O", 0.337, 0.1967, 0.6624], ["O", 0.6459, 0.3384, 0.6624], ["O", 0.8371, 0.3392, 0.7166], ["O", 0.6515, 0.4826, 0.7065], ["O", 0.5457, 0.9851, 0.8218], ["O", 0.2955, 0.1012, 0.8632], ["O", 0.0647, 0.1935, 0.8684], ["O", 0.4769, 0.3549, 0.9019], ["O", 0.4643, 0.106, 0.9235], ["Zr", 0.654, 0.9937, 0.8624], ["Zr", 0.8776, 0.2399, 0.75], ["O", 0.6375, 0.1506, 0.7695], ["O", 0.6742, 0.0164, 0.72], ["O", 0.5795, 0.9447, 0.9057], ["O", 0.7544, 0.3596, 0.9021], ["O", 0.8353, 0.1581, 0.9549], ["Ta", 0.2474, 0.7093, 0.7532], ["O", 0.8413, 0.6523, 0.96], ["O", 0.6316, 0.7695, 0.7816], ["O", 0.1354, 0.7867, 0.7589]]}, "definitions": "The barrier for holes is the channel's valence edge less the insulator's, and that for electrons is the insulator's conduction edge less the channel's. By our own rule, the glass's valence edge passes over one filled level for every 20 anions, which in oxides usually puts it 0.2 to 0.7 eV under the highest, and with nitrogen can put it further. Its conduction edge passes over up to as many empty levels that are spread over fewer than ten atoms.", "run_times": ["r²SCAN and HSE06 on the channel's crystal (4 atoms): 11 s on 16 vCPUs (Intel Xeon).", "melt, quench and vibrations of the glass with PET-MAD, 6 runs (104 atoms): 2,234 to 3,612 s each on 4 vCPUs (AMD EPYC).", "r²SCAN relaxation of the glass in the DFT code, 6 runs (104 atoms): 154 to 640 s each on 16 vCPUs (AMD EPYC, Intel Xeon).", "levels of the glass in the DFT code, once with HSE06 and twice with dielectric-dependent PBE0, 6 runs (104 atoms): 223 to 588 s each on 16 vCPUs (AMD EPYC, Intel Xeon).", "melt and quench of the insulator on the channel with PET-MAD, 10 runs (281 atoms): 701 to 3,771 s each on 16 vCPUs (AMD EPYC, Intel Xeon).", "r²SCAN relaxation of the stack in the DFT code, 10 runs (371 atoms): 381 to 808 s each on 16 vCPUs (Intel Xeon)."]}